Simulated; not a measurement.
{"formula": "Co5PdSe8", "space_group": "F-43m", "property": "Bader charges", "method": {"name": "r²SCAN, with Bader's analysis of the density", "program": "our DFT code", "known_error": "In our tests on over 100 crystals, our DFT code's and VASP's mean charges of an element differed by 0.01 e in the median, and by about 0.3 e at most, in perchlorates, where our DFT code's match a calculation with all the electrons."}, "notes": ["Sites are numbered by element in the order of the structure's list, and are given only where an element's atoms differ by 0.05 e or more.", "A Bader charge is not an oxidation state: in a salt it's usually smaller, and in an alloy it also counts how the atoms share the space.", "Our own script averages the atoms' charges, and gives any maximum of the density on a bond between two like atoms of a non-metal or metalloid to those atoms.", "Electrons between the atoms, as in an electride, count as an atom's unless the density has a maximum there.", "The remaining notes are on the crystal's structure and ground state.", "Without a U, r²SCAN can turn an insulating sulfide or selenide with moments into a metal, as r²SCAN did GaV₄S₈ in our tests, though most such metals had no gap in HSE06 either.", "r²SCAN can give a metal moments that are too large, or that the real one lacks, and can choose the wrong order."], "values": {"mean_charges_e": {"Co": 0.59, "Pd": 0.1, "Se": -0.38}, "charges_of_unlike_sites_e": {"Co1": 0.67, "Co2": 0.56, "Se1": -0.29, "Se2": -0.47}, "mean_basin_volumes_Å3": {"Co": 11.1, "Pd": 20.9, "Se": 21.8}}, "structure": {"cell": {"a": 10.01}, "sites": [["Co", "4a", 0, 0, 0], ["Co", "16e", 0.6247, 0.6247, 0.6247], ["Pd", "4c", 0.25, 0.25, 0.25], ["Se", "16e", 0.39, 0.39, 0.39], ["Se", "16e", 0.8641, 0.8641, 0.8641]], "relaxed_in": "r²SCAN", "starting_structure": "a calculated one from the Alexandria database"}, "ground_state": {"method": "r²SCAN", "program": "our DFT code", "energy_above_hull_meV_per_atom": 13, "magnetic_order": "ferromagnetic"}, "run_times": {"this_property": ["Our DFT code, r²SCAN single point with Bader charges (14 atoms, 432 k-points, spin-polarised): 39 s on 16 vCPUs (AMD EPYC)."]}}